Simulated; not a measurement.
{"formula": "Na3PS4", "space_group": "P-42_1c", "property": "band gap under pressure", "method": {"name": "r²SCAN, from cells of slightly less and more volume with the shape and atoms relaxed, at 0 K", "program": "dft", "known_error": "In our tests of r²SCAN on nine mostly stiff crystals without moments, the gap's dE/d ln V was on average 1.0 eV from the measured one and its dE/dP 7 meV per GPa, though a soft crystal's error per GPa can be many times that."}, "notes": ["The remaining notes are on the crystal's structure and ground state.", "The gap in r²SCAN is typically 20 to 30% too narrow, by our tests."], "caution": "Some of these results are doubtful; see the notes after them.", "structure": {"cell": {"a": 6.925, "c": 7.114}, "sites": [["Na", "2a", 0, 0, 0], ["Na", "4d", 0, 0.5, 0.0844], ["P", "2b", 0, 0, 0.5], ["S", "8e", 0.151, 0.1914, 0.3349]], "relaxed_in": "r²SCAN", "starting_structure": "a measured one from the Crystallography Open Database"}, "values": {"gap_slope_with_pressure_meV_per_GPa": -51.9, "gap_slope_with_log_volume_eV": 1.38, "least_direct_gap_slope_with_log_volume_eV": 1.38, "hydrostatic_bulk_modulus_GPa": 26.7}, "ground_state": {"method": "r²SCAN", "program": "dft", "energy_above_hull_meV_per_atom": 0, "band_gap_eV": 2.68, "magnetic_order": "none"}, "notes_on_the_results": {"notes": ["With 2% less and more volume (steps of 0.02 in ln V), and the shape and atoms relaxed, the pressure changes by +0.56 and −0.51 GPa, which is a bulk modulus of 26.7 GPa. Each 1% of volume changes a by 0.32% and c by 0.35%.", "The r²SCAN gap changes by −28 meV when squeezed and by +27 meV when stretched, so dE/d ln V is 1.38 eV and dE/dP is −51.9 meV per GPa.", "The gap stays direct, so the least direct gap has nearly the same slope.", "Its elastic constants didn't settle whether the structure is mechanically stable, and these results are for it with its symmetry kept.", "The remaining notes are on the crystal's structure and ground state.", "An estimate puts this formula's other structure higher. It rests on a stored DFT result in the DFT code's r²SCAN+rVV10, shifted by a fit to the scale of the DFT code's r²SCAN. Only the shift depends on a structure that a learned potential relaxed."]}, "run_times": {"this_property": ["r²SCAN relaxation in a fixed cell, 5 runs (16 atoms, 108 k-points): from 8 s (1 step) to 18 s (4 steps) on 16 vCPUs (AMD EPYC), summing to 64 s.", "r²SCAN single point with band energies, 3 runs (16 atoms, 36 k-points, bands at 30 k-points): 19 to 20 s each on 4 vCPUs (AMD EPYC), summing to 59 s.", "Together these used 21 vCPU-minutes."]}}